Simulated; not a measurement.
{"formula": "KTlMgBr4", "space_group": "P2_1/m", "property": "spin–orbit splittings at the band edges", "method": {"name": "r²SCAN with spin–orbit coupling", "program": "dft", "known_error": "In our tests on 11 semiconductors with no atom heavier than tellurium, r²SCAN's split-off energies were typically 5% under the measured ones (in Carrier and Wei, arXiv:cond-mat/0403409), while its gaps are usually too narrow, and its spin splittings have had only one test against measurement (Sakano et al., arXiv:1205.3005)."}, "notes": ["The bands, and so the gap, were made self-consistent with spin–orbit coupling, with no atom moved.", "The crystal has an inversion, which with time reversal keeps every level twofold, so no band's spins are split.", "The ground state's gap with the coupling is from another run, whose band edges were sought in another way.", "Coordinates of k are in the reciprocal axes of the conventional cell.", "The remaining notes are on the crystal's structure and ground state.", "Without spin–orbit coupling, the gap in r²SCAN+rVV10 of a halide of Tl or Pb is typically about 10% too narrow.", "With spin–orbit coupling a gap in r²SCAN+rVV10 is usually too narrow, so it needn't be nearer the real one than the gap without."], "structure": {"cell": {"a": 7.471, "b": 7.366, "c": 8.917, "beta": 108.15}, "sites": [["K", "2e", 0.2253, 0.25, 0.0583], ["Tl", "2e", 0.2591, 0.25, 0.5641], ["Mg", "2e", 0.775, 0.25, 0.2008], ["Br", "2e", 0.584, 0.25, 0.3825], ["Br", "2e", 0.5861, 0.25, 0.9172], ["Br", "4f", -0.0029, 0.0066, 0.7434]], "relaxed_in": "r²SCAN+rVV10", "starting_structure": "a calculated one from the Alexandria database"}, "values": {"r²SCAN_gap_without_the_coupling_eV": 4.58, "r²SCAN_gap_with_the_coupling_eV": 4.21, "valence_top_at": "near k = (0, 0.38, 0.5)", "conduction_bottom_at": "zone-boundary point k = (0, 0, 0.5)", "valence_spin_splitting_meV": 0, "valence_spin_splitting_coefficient_α_eV_Å": 0, "conduction_spin_splitting_meV": 0, "conduction_spin_splitting_coefficient_α_eV_Å": 0}, "ground_state": {"method": "r²SCAN+rVV10", "program": "dft", "energy_above_hull_meV_per_atom": 50, "magnetic_order": "none"}, "notes_on_the_results": {"notes": ["Without the coupling, neither edge is a threefold level that lies clear of the other bands, so no split-off energy is given."]}, "run_times": {"this_property": ["r²SCAN single point (14 atoms, 3×3×3 k-mesh): 11 s on 4 vCPUs (Intel Xeon).", "r²SCAN single point (14 atoms, 90 k-points): 5 s on 16 vCPUs (AMD EPYC).", "r²SCAN single point with band energies, 2 runs (14 atoms, 3×3×3 k-mesh): 11 s (bands at 74 k-points) and 18 s (bands at 31 k-points) on 16 vCPUs.", "r²SCAN single point with band energies (14 atoms, 3×3×3 k-mesh, bands at 24 k-points): 18 s on 4 vCPUs (Intel Xeon).", "r²SCAN+SOC single point with band energies (14 atoms, 3×3×3 k-mesh, with a search for the band edges over many further k-points): 22 s on 16 vCPUs (Intel Xeon).", "Together these used 17 vCPU-minutes."]}}